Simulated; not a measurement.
{"material": "A free film of monoclinic (P2₁/c) ZrO2 with (001) faces, 6 layers of cations thick, in a 2×1 cell, at its crystal's own lattice, bare, doped with 1 × (1 La for Zr and 1 interstitial H) in the cell", "series": ["A free film of ZrO2, 6 layers of cations thick, with 4 in each, at its crystal's own lattice, doped with 1 × (1 La for Zr and 1 interstitial H) in the cell. What changes is the phase and its face.", "A free film of a compound in the phase monoclinic (P2₁/c) with (001) faces, 6 layers of cations thick, in a 2×1 cell, at its crystal's own lattice, bare, doped with 1 × (1 La for the host's cation and 1 interstitial H) in the cell. What changes is the compound.", "A free film of monoclinic (P2₁/c) ZrO2 with (001) faces, 6 layers of cations thick, in a 2×1 cell, at its crystal's own lattice, bare, doped with 1 × (a dopant's neutral group) in the cell. What changes is the dopant."], "method": "Plane-wave PAW DFT in VASP 6.6.1, with static nuclei and a 600 eV cutoff, on a neutral periodic film of Zr23LaO48H with 14 Å of vacuum and a dipole correction. It was cut from the crystal's r²SCAN+rVV10 structure (indexed on a cell of 5.130, 5.234 and 5.291 Å at 90.0°, 99.1° and 90.0°), with a face of 10.259 × 5.234 Å at 90.0°. Energies are on a 1×2 k-mesh that is shifted off Γ. Levels are on a 1×2 one with Γ, which can miss a band's edge, and so are HSE06's energies, as differences from r²SCAN+rVV10's. One-shot HSE06 is HSE06's energy and levels on r²SCAN+rVV10's orbitals, without self-consistency. There is no vibrational energy, substrate or electrode. The cell has 24 cation sites, 4 in each layer, so the dopants aren't dilute. At each depth the learned potential PET-MAD, with an electrostatic term of ours, searched their sites and surroundings, from the undoped film's r²SCAN+rVV10 structure. The dopants stay in the named layers of cations, or for an anion beside them, and anything that only balances their charge may lie about a layer further. The middle is only 2 layers under a face's, so it isn't the bulk. It is both central layers, which dopants may share, so the sign of the vacuum's step there can depend on which the search took. r²SCAN+rVV10 relaxed the lowest few, with every atom free and steps from PET-MAD, and the other functionals' values are single points on the lowest that keeps the phase, or failing that the lowest. For the solution energy the undoped film takes up 1 cation of hexagonal La2O3 and 0.5 H2O and gives off 1 cation of monoclinic ZrO2, with molecules as free ones at 0 K. By our own mark, a doped film keeps its phase if the bonds of the half of its cations that lie furthest from the dopants are, as vectors, within 0.16 Å of the undoped film's on average.", "known_errors": ["r²SCAN+rVV10's segregation energies, against 4 estimated from annealed surfaces (Y in ZrO2 and Al2O3, Ca in MgO and Mg in Al2O3): 143% off on average (our mark is 50%), and 3 are too large in size; 4 of 4 have the right sign. This missed our marks. Their trends across dopants, and the solution energies, are unchecked.", "The crystals' ionisation energies in HSE06, one-shot or self-consistent, against 9 from photoemission on oxides and GaN: 7% off on average (our mark is 10%), and 3 are too large in size; the changes between them are 71% off (mark 50%), and 24 of 27 go the right way. This missed our marks.", "A search with twice the effort, from another seed, found a lower form, by over 0.05 eV a cell, in 3 of 35 of the dopants' depths that keep their phase. The largest gain was 1.05 eV a cell, or 70% of their mean solution energy.", "In PBEsol, Quantum ESPRESSO's energies for each area differ from VASP's by 1.1% on average, in 82 of our bare films.", "On average over the 319 of our bare ZrO2 films that had both, one-shot HSE06 differs from self-consistent HSE06 by 0.2% in the energy for each area, +0.05 eV (+0.6%) in the ionisation energy and +0.12 eV (+2.4%) in the gap.", "A dopant's own empty level may be further off. One-shot gaps are wider than self-consistent ones by 10% in TiO2, 32% in CeO2, and within 5% of them in our other compounds that had both.", "A doped film often has several nearly tied forms, and which is lowest can change the vacuum's step by 1 eV, or as much as its whole size."], "thickness_at_the_crystal's_density_nm": 1.57, "segregation_energy_eV_per_La": {"about": "The film's energy with the dopants there, over that with them in its middle.", "in the top layer": {"r²SCAN+rVV10": -2.298, "r²SCAN": -2.331, "PBEsol": -2.03, "LDA": -2.024, "one-shot HSE06": -2.321, "methods_agree_on_the_sign": "yes"}, "in the second layer": {"r²SCAN+rVV10": -0.919, "r²SCAN": -0.929, "PBEsol": -0.879, "LDA": -0.881, "one-shot HSE06": -0.957, "methods_agree_on_the_sign": "yes"}}, "about_the_edges": "Against the vacuum beside each face. The film's own edges are its last filled and first empty levels, wherever in the film they lie.", "the_undoped_film's_own_edges_eV": {"r²SCAN+rVV10": {"top": {"ionisation_energy": 8.11, "electron_affinity": 3.84}, "bottom": {"ionisation_energy": 8.11, "electron_affinity": 3.84}, "gap": 4.27}, "one-shot HSE06": {"top": {"ionisation_energy": 8.86, "electron_affinity": 3.36}, "bottom": {"ionisation_energy": 8.87, "electron_affinity": 3.37}, "gap": 5.5}}, "about_the_sites": "Coordinations are Hoppe's effective ones, with their weighted bond lengths, and charges are Bader's.", "with_the_dopants": {"in the top layer": {"search": "PET-MAD relaxed 581 starts, of which 0 left the phase, and r²SCAN+rVV10 relaxed 4. Of PET-MAD's starts, 9 came from the forms that like dopants or hosts take. The others ended +0.10, +0.12 and +0.12 eV from this one.", "r²SCAN+rVV10_change_in_the_bonds_far_from_them_A": 0.03, "that_change_in_each_layer_from_the_top_A": [0.68, 0.23, 0.08, 0.04, 0.03, 0.02], "solution_energy_eV_per_La": {"r²SCAN+rVV10": -2.139, "r²SCAN": -2.038, "PBEsol": -1.864, "LDA": -2.198, "one-shot HSE06": -1.957, "methods_agree_on_the_sign": "yes"}, "change_from_the_undoped_film_in_the_top's_vacuum_over_the_bottom's_eV": {"PBEsol": -1.37, "LDA": -1.38}, "the_film's_own_edges_eV": {"r²SCAN+rVV10": {"top": {"ionisation_energy": 6.63, "electron_affinity": 2.35}, "bottom": {"ionisation_energy": 8.1, "electron_affinity": 3.81}, "gap": 4.29}, "one-shot HSE06": {"top": {"ionisation_energy": 7.38, "electron_affinity": 1.87}, "bottom": {"ionisation_energy": 8.85, "electron_affinity": 3.33}, "gap": 5.51}}, "r²SCAN+rVV10_sites": [{"what": "La", "depth_under_the_top_layer_A": -0.52, "coordination": 4.0, "bond_A": 2.33, "bader_charge_e": 2.17}, {"what": "H", "depth_under_the_top_layer_A": -1.2, "distances_to_those_before_A": [3.04]}]}, "in the second layer": {"search": "PET-MAD relaxed 582 starts, of which 4 left the phase, and r²SCAN+rVV10 relaxed 3. Of PET-MAD's starts, 10 came from the forms that like dopants or hosts take. The others ended +0.20 and +0.35 eV from this one.", "r²SCAN+rVV10_change_in_the_bonds_far_from_them_A": 0.02, "that_change_in_each_layer_from_the_top_A": [0.19, 0.21, 0.1, 0.04, 0.02, 0.01], "solution_energy_eV_per_La": {"r²SCAN+rVV10": -0.76, "r²SCAN": -0.636, "PBEsol": -0.712, "LDA": -1.056, "one-shot HSE06": -0.593, "methods_agree_on_the_sign": "yes"}, "change_from_the_undoped_film_in_the_top's_vacuum_over_the_bottom's_eV": {"PBEsol": -0.29, "LDA": -0.29}, "the_film's_own_edges_eV": {"r²SCAN+rVV10": {"top": {"ionisation_energy": 7.8, "electron_affinity": 3.55}, "bottom": {"ionisation_energy": 8.11, "electron_affinity": 3.86}, "gap": 4.26}, "one-shot HSE06": {"top": {"ionisation_energy": 8.56, "electron_affinity": 3.07}, "bottom": {"ionisation_energy": 8.87, "electron_affinity": 3.38}, "gap": 5.49}}, "r²SCAN+rVV10_sites": [{"what": "La", "depth_under_the_top_layer_A": 2.56, "coordination": 6.8, "bond_A": 2.421, "bader_charge_e": 2.15}, {"what": "H", "depth_under_the_top_layer_A": 0.62, "distances_to_those_before_A": [3.06]}]}, "in the middle": {"search": "PET-MAD relaxed 671 starts, of which 42 left the phase, and r²SCAN+rVV10 relaxed 3. Of PET-MAD's starts, 10 came from the forms that like dopants or hosts take. The others ended +0.00 and +0.00 eV from this one.", "r²SCAN+rVV10_change_in_the_bonds_far_from_them_A": 0.07, "that_change_in_each_layer_from_the_top_A": [0.05, 0.06, 0.13, 0.26, 0.26, 0.12], "solution_energy_eV_per_La": {"r²SCAN+rVV10": 0.159, "r²SCAN": 0.293, "PBEsol": 0.166, "LDA": -0.174, "one-shot HSE06": 0.364, "methods_agree_on_the_sign": "no"}, "change_from_the_undoped_film_in_the_top's_vacuum_over_the_bottom's_eV": {"PBEsol": 0.15, "LDA": 0.15}, "the_film's_own_edges_eV": {"r²SCAN+rVV10": {"top": {"ionisation_energy": 8.12, "electron_affinity": 3.95}, "bottom": {"ionisation_energy": 7.96, "electron_affinity": 3.78}, "gap": 4.18}, "one-shot HSE06": {"top": {"ionisation_energy": 8.88, "electron_affinity": 3.48}, "bottom": {"ionisation_energy": 8.71, "electron_affinity": 3.32}, "gap": 5.4}}, "r²SCAN+rVV10_sites": [{"what": "La", "depth_under_the_top_layer_A": 7.97, "coordination": 7.2, "bond_A": 2.418, "bader_charge_e": 2.16}, {"what": "H", "depth_under_the_top_layer_A": 9.52, "distances_to_those_before_A": [2.79]}]}}, "r²SCAN+rVV10_structure_with_the_dopants_in_the_top_layer": {"cell_A": [[10.259, 0.0, 0.0], [0.0, 5.234, 0.0], [0.0, 0.0, 29.5]], "fractional_positions": {"H": "0.5802 0.0748 0.7632", "O": "0.1924 0.6048 0.7617; 0.6956 0.7765 0.7555; 0.5251 0.2192 0.7547; 0.9871 0.1607 0.7457; 0.4350 0.6971 0.7039; 0.9323 0.6832 0.6988; 0.7427 0.2657 0.6853; 0.2360 0.2501 0.6817; 0.1932 0.7505 0.6711; 0.7056 0.7681 0.6668; 0.5106 0.3223 0.6544; 0.9964 0.2794 0.6521; 0.4673 0.8145 0.6125; 0.9730 0.7965 0.6093; 0.2811 0.2550 0.5926; 0.7778 0.2479 0.5916; 0.2386 0.7419 0.5823; 0.7398 0.7387 0.5794; 0.0487 0.1869 0.5628; 0.5467 0.1898 0.5627; 0.5116 0.6900 0.5209; 0.0126 0.6889 0.5199; 0.3210 0.2420 0.5026; 0.8213 0.2424 0.5021; 0.2789 0.7518 0.4932; 0.7811 0.7520 0.4903; 0.0886 0.3009 0.4737; 0.5878 0.2994 0.4734; 0.5616 0.7881 0.4288; 0.0555 0.7942 0.4284; 0.3622 0.2446 0.4137; 0.8608 0.2515 0.4133; 0.3213 0.7363 0.4052; 0.8232 0.7472 0.4001; 0.1246 0.1986 0.3851; 0.6234 0.2184 0.3838; 0.1235 0.7316 0.3346; 0.6212 0.7787 0.3314; 0.8926 0.2546 0.3274; 0.3790 0.1799 0.3252; 0.3817 0.6905 0.3207; 0.8775 0.7606 0.3099; 0.1631 0.2847 0.2925; 0.6556 0.3331 0.2907; 0.1040 0.7828 0.2444; 0.3932 0.8326 0.2393; 0.6722 0.8273 0.2385; 0.9035 0.2835 0.2368", "La": "0.2973 0.9583 0.7401", "Zr": "0.8302 0.9741 0.7213; 0.5998 0.5158 0.7145; 0.0838 0.4525 0.7144; 0.3447 0.5410 0.6404; 0.8504 0.5355 0.6352; 0.1307 0.0370 0.6255; 0.6223 0.0514 0.6250; 0.3883 0.9543 0.5491; 0.8904 0.9521 0.5476; 0.1698 0.4539 0.5357; 0.6702 0.4540 0.5345; 0.4305 0.5384 0.4594; 0.9319 0.5357 0.4579; 0.2101 0.0348 0.4460; 0.7126 0.0436 0.4448; 0.4712 0.9518 0.3703; 0.9762 0.9547 0.3675; 0.2576 0.4386 0.3562; 0.7439 0.4751 0.3550; 0.2509 0.9285 0.2805; 0.0115 0.5116 0.2760; 0.5374 0.6450 0.2715; 0.7875 0.0643 0.2713"}}, "run_times": ["a crystal's r²SCAN+rVV10 relaxation in VASP, with steps from PET-MAD, 10 runs (12 to 24 atoms): 274 to 1,537 s each on 16 vCPUs (AMD EPYC, Intel Xeon).", "a search of the faces with the learned potential PET-MAD, 4 runs (36 to 72 atoms): 185 to 308 s each on 16 vCPUs (AMD EPYC, Intel Xeon).", "a film's r²SCAN+rVV10 relaxation in VASP, with steps from PET-MAD, 15 runs (36 to 73 atoms): 556 to 2,393 s each on 16 vCPUs (AMD EPYC, Intel Xeon).", "a crystal's r²SCAN+rVV10 relaxation in VASP, with steps from PET-MAD, 3 runs (5 to 12 atoms): 330 to 461 s each on 8 vCPUs (AMD EPYC, Intel Xeon).", "a search of the dopants' sites with the learned potential PET-MAD, 12 runs (73 atoms): 196 to 390 s each on 32 vCPUs (AMD EPYC, Intel Xeon).", "a search of the dopants' sites with the learned potential PET-MAD, 10 runs (73 atoms): 33 to 117 s each on 8 vCPUs (AMD EPYC, Intel Xeon).", "a film's single points in VASP, in r²SCAN+rVV10, r²SCAN, PBEsol and the LDA, with Bader's charges by critic2, 4 runs (72 to 73 atoms): 1,629 to 3,450 s each on 16 vCPUs (AMD EPYC).", "a film's one-shot HSE06 single point in VASP, after one in r²SCAN+rVV10, 4 runs (72 to 73 atoms): 1,029 to 1,301 s each on 16 vCPUs (AMD EPYC, Intel Xeon).", "a crystal's single points in VASP, in r²SCAN+rVV10, r²SCAN, PBEsol and the LDA, with Bader's charges by critic2, 2 runs (5 to 24 atoms): 186 to 558 s each on 8 vCPUs (AMD EPYC).", "a crystal's one-shot HSE06 single point in VASP, after one in r²SCAN+rVV10 (24 atoms): 138 s on 16 vCPUs (AMD EPYC).", "a crystal's one-shot HSE06 single point in VASP, after one in r²SCAN+rVV10, 2 runs (5 to 12 atoms): 155 to 197 s each on 8 vCPUs (AMD EPYC).", "a crystal's single points in VASP, in r²SCAN+rVV10, r²SCAN, PBEsol and the LDA, with Bader's charges by critic2 (12 atoms): 179 s on 16 vCPUs (AMD EPYC).", "a molecule's r²SCAN+rVV10 relaxation in VASP, and its single points in the other functionals (3 atoms): 457 s on 16 vCPUs (AMD EPYC)."]}